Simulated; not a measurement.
{"series": "added H, on bare RuAl(110)", "what_changes": "the coverage", "about": "These values are gathered from the members' own records, and the series may have further members that aren't given here. A pair of members is compared in the methods that have both. The methods disagree on it if two put it in opposite orders, each by more than any stated margin, and it's otherwise too close to tell if one is within that margin. Signs are counted likewise. A percentage is null where the mean size is within the margin. Agreement between methods doesn't show that they're right.", "quantities": [{"quantity": "the mean energy of 1/2 H₂(g) → H(surface), in eV", "methods_and_checks": ["r²SCAN+rVV10, on the lowest structures that a search on learned potentials and DFT's relaxations found. A mean or a change counts from the starting surface. RPBE and rev-vdW-DF2 are single points on the r²SCAN+rVV10 structures and lattice, and of those only rev-vdW-DF2 has dispersion. The cell keeps the untreated lattice, so a modified layer can be strained. Energies have no zero-point, thermal or spin–orbit terms, and none is a barrier. Against measurements, r²SCAN+rVV10 overbound atoms on metals by a mean 12% of their bonds (28% for halogens), where RPBE erred by 5%, and its shifts of levels were off by 38%. Both missed our marks."], "members": [{"member": "1.0 per nm², or 1/8 for each (1×1) cell of the unreconstructed face", "note": "The added atoms lie on the surface, and break none of its back bonds. Its own record lists a doubt.", "r²SCAN+rVV10": -0.77, "RPBE": -0.51, "rev-vdW-DF2": -0.64}, {"member": "4.0 per nm², or 1/2 for each (1×1) cell of the unreconstructed face", "note": "The added atoms lie on the surface, and break none of its back bonds. Its own record lists a doubt.", "r²SCAN+rVV10": -0.82, "RPBE": -0.55, "rev-vdW-DF2": -0.68}, {"member": "8.0 per nm², or 1 for each (1×1) cell of the unreconstructed face", "note": "The added atoms lie on the surface, and break none of its back bonds. Its own record lists a doubt.", "r²SCAN+rVV10": -0.84, "RPBE": -0.58, "rev-vdW-DF2": -0.71}, {"member": "12.0 per nm², or 3/2 for each (1×1) cell of the unreconstructed face", "note": "The added atoms lie on the surface, and break none of its back bonds. Its own record lists a doubt.", "r²SCAN+rVV10": -0.71, "RPBE": -0.46, "rev-vdW-DF2": -0.59}, {"member": "16.0 per nm², or 2 for each (1×1) cell of the unreconstructed face", "note": "The added atoms lie on the surface, and break none of its back bonds. Its own record lists a doubt.", "r²SCAN+rVV10": -0.65, "RPBE": -0.39, "rev-vdW-DF2": -0.53}, {"member": "23.9 per nm², or 3 for each (1×1) cell of the unreconstructed face", "note": "The added atoms lie on the surface, and break none of its back bonds. Its own record lists a doubt.", "r²SCAN+rVV10": -0.53, "RPBE": -0.28, "rev-vdW-DF2": -0.41}], "agreement": {"margin": 0.03, "all methods": {"on_each_member's_sign": {"agree": 6, "disagree": 0}, "on_each_pair's_order": {"agree": 14, "disagree": 0, "too_close_to_tell": 1}}, "RPBE against r²SCAN+rVV10": {"on_each_member's_sign": {"agree": 6, "disagree": 0}, "on_each_pair's_order": {"agree": 14, "disagree": 0, "too_close_to_tell": 1}, "mean_difference": 0.258, "mean_absolute_difference_as_percent_of_the_mean_size": 35.9, "mean_absolute_difference_in_changes_between_members_as_percent_of_their_mean_size": 6.1}, "rev-vdW-DF2 against r²SCAN+rVV10": {"on_each_member's_sign": {"agree": 6, "disagree": 0}, "on_each_pair's_order": {"agree": 14, "disagree": 0, "too_close_to_tell": 1}, "mean_difference": 0.127, "mean_absolute_difference_as_percent_of_the_mean_size": 17.6, "mean_absolute_difference_in_changes_between_members_as_percent_of_their_mean_size": 6.6}}}, {"quantity": "the change of the work function, in eV", "methods_and_checks": ["r²SCAN+rVV10, on the lowest structures that a search on learned potentials and DFT's relaxations found. A mean or a change counts from the starting surface. RPBE and rev-vdW-DF2 are single points on the r²SCAN+rVV10 structures and lattice, and of those only rev-vdW-DF2 has dispersion. The cell keeps the untreated lattice, so a modified layer can be strained. Energies have no zero-point, thermal or spin–orbit terms, and none is a barrier. Against measurements, r²SCAN+rVV10 overbound atoms on metals by a mean 12% of their bonds (28% for halogens), where RPBE erred by 5%, and its shifts of levels were off by 38%. Both missed our marks."], "members": [{"member": "1.0 per nm², or 1/8 for each (1×1) cell of the unreconstructed face", "note": "Its own record lists a doubt.", "r²SCAN+rVV10": -0.01, "RPBE": 0.0, "rev-vdW-DF2": 0.01}, {"member": "4.0 per nm², or 1/2 for each (1×1) cell of the unreconstructed face", "note": "Its own record lists a doubt.", "r²SCAN+rVV10": -0.02, "RPBE": 0.01, "rev-vdW-DF2": 0.02}, {"member": "8.0 per nm², or 1 for each (1×1) cell of the unreconstructed face", "note": "Its own record lists a doubt.", "r²SCAN+rVV10": 0.09, "RPBE": 0.13, "rev-vdW-DF2": 0.12}, {"member": "12.0 per nm², or 3/2 for each (1×1) cell of the unreconstructed face", "note": "Its own record lists a doubt.", "r²SCAN+rVV10": 0.1, "RPBE": 0.14, "rev-vdW-DF2": 0.12}, {"member": "16.0 per nm², or 2 for each (1×1) cell of the unreconstructed face", "note": "Its own record lists a doubt.", "r²SCAN+rVV10": 0.18, "RPBE": 0.22, "rev-vdW-DF2": 0.19}, {"member": "23.9 per nm², or 3 for each (1×1) cell of the unreconstructed face", "note": "Its own record lists a doubt.", "r²SCAN+rVV10": -0.1, "RPBE": -0.07, "rev-vdW-DF2": -0.14}], "agreement": {"margin": 0.03, "all methods": {"on_each_member's_sign": {"agree": 4, "disagree": 0, "too_close_to_tell": 2}, "on_each_pair's_order": {"agree": 13, "disagree": 0, "too_close_to_tell": 2}}, "RPBE against r²SCAN+rVV10": {"on_each_member's_sign": {"agree": 4, "disagree": 0, "too_close_to_tell": 2}, "on_each_pair's_order": {"agree": 13, "disagree": 0, "too_close_to_tell": 2}, "mean_difference": 0.0317, "mean_absolute_difference_as_percent_of_the_mean_size": 38.0, "mean_absolute_difference_in_changes_between_members_as_percent_of_their_mean_size": 10.2}, "rev-vdW-DF2 against r²SCAN+rVV10": {"on_each_member's_sign": {"agree": 4, "disagree": 0, "too_close_to_tell": 2}, "on_each_pair's_order": {"agree": 13, "disagree": 0, "too_close_to_tell": 2}, "mean_difference": 0.0133, "mean_absolute_difference_as_percent_of_the_mean_size": 32.0, "mean_absolute_difference_in_changes_between_members_as_percent_of_their_mean_size": 24.7}}}, {"quantity": "the energy to take off Ru(g), in eV", "methods_and_checks": ["r²SCAN+rVV10. Each value is one local removal from the lowest structure that a search found, with ligands from within 5 Å. What stays behind was only relaxed, so a value is an upper bound, and can jump by several eV between members with the atom that was within reach and how well its hole heals. All the methods share those structures, so their agreement doesn't make such a jump a trend in etching. None has been checked against a measurement. RPBE and rev-vdW-DF2 are single points on the r²SCAN+rVV10 structures and lattice, and of those only rev-vdW-DF2 has dispersion. The cell keeps the untreated lattice, so a modified layer can be strained. Energies have no zero-point, thermal or spin–orbit terms, and none is a barrier."], "members": [{"member": "1.0 per nm², or 1/8 for each (1×1) cell of the unreconstructed face", "note": "Bonds cut: 6 Al–Ru and 1 Ru–H. Its own record lists a doubt.", "r²SCAN+rVV10": 7.26, "RPBE": 6.57, "rev-vdW-DF2": 7.62}, {"member": "4.0 per nm², or 1/2 for each (1×1) cell of the unreconstructed face", "note": "Bonds cut: 6 Al–Ru and 1 Ru–H. Its own record lists a doubt.", "r²SCAN+rVV10": 7.42, "RPBE": 6.72, "rev-vdW-DF2": 7.76}, {"member": "8.0 per nm², or 1 for each (1×1) cell of the unreconstructed face", "note": "Bonds cut: 6 Al–Ru and 2 Ru–H. Its own record lists a doubt.", "r²SCAN+rVV10": 7.46, "RPBE": 6.72, "rev-vdW-DF2": 7.8}], "agreement": {"margin": 0.03, "all methods": {"on_each_member's_sign": {"agree": 3, "disagree": 0}, "on_each_pair's_order": {"agree": 2, "disagree": 0, "too_close_to_tell": 1}}, "RPBE against r²SCAN+rVV10": {"on_each_member's_sign": {"agree": 3, "disagree": 0}, "on_each_pair's_order": {"agree": 2, "disagree": 0, "too_close_to_tell": 1}, "mean_difference": -0.71, "mean_absolute_difference_as_percent_of_the_mean_size": 9.6, "mean_absolute_difference_in_changes_between_members_as_percent_of_their_mean_size": 25.0}, "rev-vdW-DF2 against r²SCAN+rVV10": {"on_each_member's_sign": {"agree": 3, "disagree": 0}, "on_each_pair's_order": {"agree": 3, "disagree": 0}, "mean_difference": 0.347, "mean_absolute_difference_as_percent_of_the_mean_size": 4.7, "mean_absolute_difference_in_changes_between_members_as_percent_of_their_mean_size": 10.0}}}, {"quantity": "the energy to take off AlH₃(g), in eV", "methods_and_checks": ["r²SCAN+rVV10. Each value is one local removal from the lowest structure that a search found, with ligands from within 5 Å. What stays behind was only relaxed, so a value is an upper bound, and can jump by several eV between members with the atom that was within reach and how well its hole heals. All the methods share those structures, so their agreement doesn't make such a jump a trend in etching. None has been checked against a measurement. RPBE and rev-vdW-DF2 are single points on the r²SCAN+rVV10 structures and lattice, and of those only rev-vdW-DF2 has dispersion. The cell keeps the untreated lattice, so a modified layer can be strained. Energies have no zero-point, thermal or spin–orbit terms, and none is a barrier."], "members": [{"member": "4.0 per nm², or 1/2 for each (1×1) cell of the unreconstructed face", "note": "Bonds cut: 6 Al–Ru and 6 Ru–H. It had none of its 3 ligands, and took 3 from other atoms. Its own record lists a doubt.", "r²SCAN+rVV10": 7.23, "RPBE": 6.05, "rev-vdW-DF2": 6.72}, {"member": "8.0 per nm², or 1 for each (1×1) cell of the unreconstructed face", "note": "Bonds cut: 6 Al–Ru, 6 Ru–H and 1 Al–H. It had 2 of its 3 ligands, and took 1 from other atoms. Its own record lists a doubt.", "r²SCAN+rVV10": 7.7, "RPBE": 6.35, "rev-vdW-DF2": 7.03}, {"member": "12.0 per nm², or 3/2 for each (1×1) cell of the unreconstructed face", "note": "Bonds cut: 6 Al–Ru, 2 Al–H and 4 Ru–H. It had 1 of its 3 ligands, but by the net change it left 1 of those behind, and took 3 from other atoms. Its own record lists a doubt.", "r²SCAN+rVV10": 6.86, "RPBE": 5.46, "rev-vdW-DF2": 6.14}, {"member": "16.0 per nm², or 2 for each (1×1) cell of the unreconstructed face", "note": "Bonds cut: 6 Al–Ru and 4 Ru–H. It had 1 of its 3 ligands, and took 2 from other atoms. Its own record lists a doubt.", "r²SCAN+rVV10": 6.92, "RPBE": 5.47, "rev-vdW-DF2": 6.2}, {"member": "23.9 per nm², or 3 for each (1×1) cell of the unreconstructed face", "note": "Bonds cut: 3 Ru–H and 6 Al–Ru. It had none of its 3 ligands, and took 3 from other atoms. Its own record lists a doubt.", "r²SCAN+rVV10": 6.01, "RPBE": 4.59, "rev-vdW-DF2": 5.16}], "agreement": {"margin": 0.03, "all methods": {"on_each_member's_sign": {"agree": 5, "disagree": 0}, "on_each_pair's_order": {"agree": 9, "disagree": 0, "too_close_to_tell": 1}}, "RPBE against r²SCAN+rVV10": {"on_each_member's_sign": {"agree": 5, "disagree": 0}, "on_each_pair's_order": {"agree": 9, "disagree": 0, "too_close_to_tell": 1}, "mean_difference": -1.36, "mean_absolute_difference_as_percent_of_the_mean_size": 19.6, "mean_absolute_difference_in_changes_between_members_as_percent_of_their_mean_size": 16.3}, "rev-vdW-DF2 against r²SCAN+rVV10": {"on_each_member's_sign": {"agree": 5, "disagree": 0}, "on_each_pair's_order": {"agree": 10, "disagree": 0}, "mean_difference": -0.694, "mean_absolute_difference_as_percent_of_the_mean_size": 10.0, "mean_absolute_difference_in_changes_between_members_as_percent_of_their_mean_size": 19.5}}}, {"quantity": "the energy to take off RuH(g), in eV", "methods_and_checks": ["r²SCAN+rVV10. Each value is one local removal from the lowest structure that a search found, with ligands from within 5 Å. What stays behind was only relaxed, so a value is an upper bound, and can jump by several eV between members with the atom that was within reach and how well its hole heals. All the methods share those structures, so their agreement doesn't make such a jump a trend in etching. None has been checked against a measurement. RPBE and rev-vdW-DF2 are single points on the r²SCAN+rVV10 structures and lattice, and of those only rev-vdW-DF2 has dispersion. The cell keeps the untreated lattice, so a modified layer can be strained. Energies have no zero-point, thermal or spin–orbit terms, and none is a barrier."], "members": [{"member": "12.0 per nm², or 3/2 for each (1×1) cell of the unreconstructed face", "note": "Bonds cut: 6 Al–Ru and 2 Ru–H. It had 1 of its 1 ligand already. Its own record lists a doubt.", "r²SCAN+rVV10": 7.23, "RPBE": 6.24, "rev-vdW-DF2": 7.38}, {"member": "16.0 per nm², or 2 for each (1×1) cell of the unreconstructed face", "note": "Bonds cut: 6 Al–Ru and 2 Ru–H. It had 1 of its 1 ligand already. Its own record lists a doubt.", "r²SCAN+rVV10": 6.97, "RPBE": 5.97, "rev-vdW-DF2": 7.13}], "agreement": {"margin": 0.03, "all methods": {"on_each_member's_sign": {"agree": 2, "disagree": 0}, "on_each_pair's_order": {"agree": 1, "disagree": 0}}, "RPBE against r²SCAN+rVV10": {"on_each_member's_sign": {"agree": 2, "disagree": 0}, "on_each_pair's_order": {"agree": 1, "disagree": 0}, "mean_difference": -0.995, "mean_absolute_difference_as_percent_of_the_mean_size": 14.0, "mean_absolute_difference_in_changes_between_members_as_percent_of_their_mean_size": 3.8}, "rev-vdW-DF2 against r²SCAN+rVV10": {"on_each_member's_sign": {"agree": 2, "disagree": 0}, "on_each_pair's_order": {"agree": 1, "disagree": 0}, "mean_difference": 0.155, "mean_absolute_difference_as_percent_of_the_mean_size": 2.2, "mean_absolute_difference_in_changes_between_members_as_percent_of_their_mean_size": 3.8}}}]}